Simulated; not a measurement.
{"material": "amorphous Ta₇₀Ti₃₀ oxide", "nominal_atomic_percent": {"O": 70.15, "Ta": 20.9, "Ti": 8.96}, "how_its_cells_were_made": "The learned potential PET-MAD-S 1.6 cooled 6 melts of about 100 atoms (starting temperature 3900 to 4500 K) at 85 to 98 K/ps, with its pressure corrected to DFT's, to 45% of their starting temperature, and then to 300 K in a few ps. VASP, in r²SCAN+rVV10 without spin, then relaxed each glass's atoms and volume at 0 K. Springs kept the hot anions from pairing. So fast a quench leaves more disorder than a real glass has, and the composition may really crystallise or unmix.", "cell": "Number 2 of 6. One cell's values scatter about the glass's.", "atoms_in_the_cell": {"O": 73, "Ta": 22, "Ti": 9}, "structure": {"method": "A learned potential's quench, last relaxed in r²SCAN+rVV10 by our DFT code.", "cubic_cell_side_angstrom": 11.128, "positions_angstrom": {"O": [[1.9, 6.39, 6.34], [7.7, 1.12, 9.44], [4.54, 1.1, 0.54], [0.0, 7.01, 9.05], [2.57, 10.18, 5.81], [10.25, 10.92, 1.02], [1.92, 0.0, 0.32], [1.8, 3.22, 4.42], [8.08, 6.52, 9.58], [1.8, 8.59, 8.07], [10.66, 1.82, 10.09], [8.28, 9.45, 3.11], [9.18, 8.74, 8.62], [7.84, 4.14, 5.18], [6.32, 2.39, 3.27], [1.46, 2.08, 7.92], [6.99, 5.74, 0.83], [5.91, 8.45, 2.09], [5.68, 5.95, 6.41], [1.73, 5.83, 3.59], [6.72, 10.01, 9.43], [10.1, 2.82, 4.23], [1.35, 0.17, 3.26], [4.86, 1.38, 9.19], [5.84, 7.6, 10.53], [10.33, 5.87, 4.9], [4.38, 4.85, 4.07], [3.26, 9.21, 2.18], [6.97, 8.01, 7.72], [6.67, 2.38, 0.1], [8.38, 8.99, 0.26], [3.61, 1.08, 6.68], [6.23, 4.49, 9.63], [8.32, 3.9, 2.42], [10.65, 8.22, 6.34], [10.06, 6.44, 0.01], [3.68, 4.81, 10.1], [8.43, 10.17, 6.67], [6.01, 0.48, 6.6], [6.48, 6.08, 3.79], [0.55, 7.72, 1.6], [4.11, 7.32, 8.43], [6.8, 11.03, 0.98], [2.23, 4.39, 1.47], [1.49, 8.48, 4.21], [0.7, 1.04, 5.58], [4.98, 8.67, 5.41], [0.11, 9.39, 10.11], [8.64, 1.05, 2.65], [8.69, 6.9, 2.4], [5.17, 3.28, 6.0], [8.1, 1.46, 5.38], [4.26, 10.85, 4.11], [8.83, 4.23, 10.77], [9.04, 3.96, 8.45], [5.02, 4.21, 1.21], [1.47, 6.0, 11.1], [9.17, 6.24, 7.29], [3.69, 2.45, 2.66], [10.65, 4.95, 2.06], [7.84, 7.87, 5.12], [2.59, 8.32, 10.71], [2.12, 2.38, 10.65], [0.35, 4.33, 9.47], [9.65, 1.53, 7.62], [4.62, 9.6, 7.66], [4.11, 6.67, 1.0], [0.4, 2.16, 1.96], [4.47, 9.98, 10.6], [10.83, 3.88, 6.71], [2.66, 10.95, 8.88], [0.28, 10.67, 7.66], [6.97, 2.59, 7.75]], "Ta": [[10.95, 2.8, 8.33], [4.42, 8.52, 0.9], [8.01, 0.84, 7.1], [7.24, 7.64, 3.27], [0.37, 1.07, 0.45], [7.54, 3.18, 9.56], [0.57, 1.92, 3.95], [9.74, 5.67, 9.32], [0.65, 7.75, 10.86], [6.12, 0.43, 10.37], [5.27, 7.71, 7.0], [8.22, 2.5, 3.75], [8.49, 10.49, 1.65], [5.39, 5.67, 11.0], [3.31, 9.05, 9.0], [2.97, 4.11, 3.23], [7.61, 8.38, 9.82], [8.76, 8.25, 6.69], [2.53, 10.01, 3.79], [8.87, 5.3, 1.31], [5.35, 2.47, 1.66], [0.82, 6.95, 5.13]], "Ti": [[1.74, 0.44, 6.99], [9.45, 4.83, 6.07], [5.96, 4.74, 5.14], [4.49, 10.55, 5.9], [0.97, 5.9, 1.88], [2.11, 4.32, 10.61], [3.13, 0.87, 10.36], [0.01, 9.05, 8.28], [5.11, 1.99, 7.23]]}}, "density": {"method": "The volume that VASP's r²SCAN+rVV10 gave after the learned potential's quench.", "known_error": "It was 4% from the measured density (root mean square) in 45 oxide glasses and dense films.", "g_per_cm3": 6.72}, "thermal_conductivity": {"method": "Calculated by the harmonic theory of Allen and Feldman, in r²SCAN+rVV10 without spin, by our plane-wave PAW DFT code. That relaxed the cell's atoms again at its volume, to 0.003 eV/Å, and found its force constants by perturbation theory, at 500 eV and Γ. They were interpolated to 4×4×4 wavevectors, with the long-ranged forces of the Born charges. A mode's diffusivity sums its couplings to the others by the heat flux, and we gave that sum's delta function a Gaussian's standard deviation of 1.1 meV, which is four spacings of the lower half of the modes. The modes have Bose–Einstein statistics, and the structure is frozen at every temperature. Anharmonicity, the long free paths of sound waves, any electrons' heat and a film's interfaces are left out.", "known_error": "It usually reads low, and it failed its check on films. For about 55 bulk oxide glasses at room temperature, it gave a median 0.8 of the measured value, and 0.65 to 1.1 for eight in ten. About a quarter of those were measured as diffusivities, which we multiplied by our own heat capacities. For 19 oxide and nitride films the median was 0.8 too, but that range was 0.5 to 1.6, and it predicted the changes between one laboratory's films no better than assuming none. In–Zn and In–Ga–Zn oxides read 0.45 to 0.75, and no oxide of Hf or Zr could be checked. Other temperatures are nearly unchecked, and the cold values can be much lower still, as Si₃N₄'s was at 100 K.", "at_300_k_w_per_m_k": 0.734, "along_x_y_and_z_at_300_k_w_per_m_k": [0.719, 0.777, 0.706], "by_temperature_w_per_m_k": {"100 K": 0.368, "150 K": 0.508, "200 K": 0.608, "250 K": 0.681, "300 K": 0.734, "400 K": 0.804, "500 K": 0.845, "600 K": 0.87}}, "dielectric_response": {"method": "Perturbation theory in r²SCAN+rVV10 by our DFT code, on a shifted 2×2×2 mesh, with the ions' part from the harmonic modes at Γ. One soft mode can dominate that part in a cell.", "known_error": "These weren't themselves checked against measurements. In 356 oxide cells both constants were a median 2% above those of a method in VASP, whose static constant erred by about 25% against measured oxides. That one was 1.6 to 1.8 times too high for five of nine films with much La or Zr, and only 0.4 to 0.6 of the four highest measured constants, those of Nb₂O₅, SrTa₂O₆, LaLuO₃ and a bismuth borate.", "electronic_dielectric_constant": 4.59, "static_dielectric_constant": 25.7, "mean_born_charges_e": {"O": -2.55, "Ta": 6.35, "Ti": 5.19}}, "run_times": ["r²SCAN+rVV10 relaxation, perturbation theory with a field and Allen–Feldman sums in our DFT code (104 atoms): 636 s on 16 vCPUs (AMD EPYC)."]}